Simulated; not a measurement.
{"formula": "Sr3Ga3SbSi2O14", "space_group": "P321", "property": "point defect", "of": {"defect": "W on Sb's site"}, "method": {"name": "r²SCAN supercell at one k-point, searched from several starting structures in PBEsol, relaxed in VASP, given its energies by single points in our DFT code, corrected for its size, and set against HSE06's band edges", "program": "VASP 6.6.1 for the supercells' structures, with our DFT code for their energies, our DFT code for the band edges and the permittivity, and pydefect 0.10.1 for the correction", "known_error": "Twenty donors' levels were 0.15 eV from measured ones on average, but the seven deeper than 0.1 eV were 0.4 off and the worst 1.4; formation energies were 0.5 eV off for Schottky and Frenkel pairs, nearly all in halides, and a like calculation of neutral oxygen vacancies was 0.8 eV off. All those tests but the oxygen vacancies' had VASP's energies for the supercells, and not our DFT code's. The cells weren't relaxed again in our DFT code, which would usually change the energies only slightly. A capture's relaxation and emission peak are more sensitive to that."}, "notes": ["Charges from +1 to −1 were calculated, in a supercell of 69 atoms whose images lie 9.7 Å apart. There, at one mean-value k-point, away from Γ, VASP relaxed eleven defect structures with PBEsol, and then, with r²SCAN, the best at each charge that the defect held. A relaxation stops, often at its first step in the second functional, once it is predicted to gain under 4 meV more in the first or 8 meV in the second, and that gain is counted. One that runs out of steps may have up to 50 meV left. The size correction (after Kumagai and Oba) uses a static permittivity of 10.7 to 16.2 by axis.", "Where W has a partly filled d or f shell, its levels are less sure, since r²SCAN misplaces such a shell.", "Spin–orbit coupling is left out, though it is strong in the 5d shell of W, so any level or spin that involves that shell is less sure.", "The remaining notes are on the crystal's structure and ground state.", "The gap in r²SCAN is typically 20 to 30% too narrow, by our tests."], "caution": "Some of these results are doubtful; see the notes after them.", "values": {"host_band_gap_eV": 5.51, "stable_charges": [1, 0, -1], "transition_levels": [{"charges": "+1/0", "above_valence_band_eV": 4.32, "below_conduction_band_eV": 1.19}, {"charges": "0/-1", "above_valence_band_eV": 5.15, "below_conduction_band_eV": 0.36}], "formation_energy_with_fermi_level_at_valence_band_top_eV": {"+1": -3.37, "0": 0.95, "-1": 6.1}, "formation_energy_with_fermi_level_in_mid_gap_eV": -0.61, "growth_for_these_energies": {"favours_the_defect": "most", "chemical_potentials_from_elements_at_0_K_eV": {"W": -2.19, "Sb": 0.0}, "in_equilibrium_with": ["elemental Sb", "solid Sr₂Ga₂SiO₇ (structure by analogy)", "solid SrGa₂Si₂O₈ from the Materials Project", "solid Ga₂O₃ from the Materials Project", "solid SrWO₄ from the Materials Project"]}, "unpaired_electrons": {"+1": 0, "0": 1, "-1": 2}, "capture_of_a_carrier": {"charge_before": 0, "captures": "hole", "zero_phonon_line_eV": 4.32, "relaxation_energy_eV": 1.16, "mean_phonon_energy_meV": 77, "huang_rhys_factor": null, "classical_barrier_to_nonradiative_capture_eV": null, "emission_peak_if_radiative_eV": 3.16, "emission_width_at_300_K_eV": 0.74}}, "structure": {"cell": {"a": 8.286, "c": 5.091}, "sites": [["Sr", "3e", 0.4324, 0, 0], ["Ga", "3f", 0.7493, 0, 0.5], ["Sb", "1a", 0, 0, 0], ["Si", "2d", "1/3", "2/3", 0.4674], ["O", "2d", "1/3", "2/3", 0.7812], ["O", "6g", 0.094, 0.2223, 0.7711], ["O", "6g", 0.1681, 0.6952, 0.3348]], "relaxed_in": "r²SCAN", "starting_structure": "a calculated one from the Materials Cloud three-dimensional crystals database, as copied in the data set Massive Atomic Diversity"}, "ground_state": {"method": "r²SCAN", "program": "our DFT code", "energy_above_hull_meV_per_atom": 0, "magnetic_order": "none"}, "notes_on_the_results": {"notes": ["Aligned by the mean electrostatic potential, HSE06's valence-band top lies 0.83 eV below r²SCAN's, and its conduction-band bottom 0.33 eV above r²SCAN's, whose gap is 4.35 eV with the supercell's settings. These values leave out spin–orbit coupling, which hardly changes the ground state's gap. Unless it is said below, a deep level stays put while those edges move, so its depth changes by that edge's shift.", "The formation energies and levels are from single points in our DFT code with r²SCAN, at the same k-point, on the structures that VASP relaxed: the perfect cell's and the defect's at charges of +1, 0 and −1. The elements' energies are our DFT code's too, as the chemical potentials are. The structures, the spins, the orbitals that decide which states count and the relaxation that follows a capture are VASP's. So are r²SCAN's own gap and band edges above, and the energy by which the perfect crystal traps a carrier, which therefore compares only roughly with the energies here.", "At a charge of +1, it has 6 O at 1.92 Å, where Sb had 6 O at 1.98 Å. At a charge of 0, with one unpaired electron and 82% of the atoms' spin on one W, it has 6 O at 1.93 to 2.04 Å, where Sb had 6 O at 1.98 Å. At a charge of −1, with two unpaired electrons and 85% of the atoms' spin on one W, it has 6 O at 1.96 to 2.09 Å, where Sb had 6 O at 1.98 Å.", "At a charge of 0 the defect can capture a hole from the valence-band top, which frees 4.32 eV. The atoms then move, by 2.5 amu^½ Å in mass-weighted distance, and give 1.16 eV to phonons, so the emission peaks at 3.16 eV. Of that relaxation, 0.45 eV is the correction for the cell's size, mostly for the ions' polarisation beyond it. The motion and its forces are only those within the cell. By the forces that set off that motion, the phonons' mean energy is 77 meV. That makes the band 0.70 eV wide at half its height in the cold, and 0.74 eV at 300 K. The classical barrier to capture and the Huang–Rhys factor are too sensitive to the small forces that were left on the initial structure to be given. Any error in HSE06's gap passes into these energies. Stiff modes rule the phonons' mean energy, so a Huang–Rhys factor made from it would be a lower bound. This isn't the light of a transition within W's own d or f shells, which wasn't calculated. The hole is taken from its band's edge, though by this method it first traps itself in this crystal, by 1.07 eV, which would lower the zero-phonon line by as much. In our tests in GaN, this method's emission peaks were 0.15 to 0.9 eV too low.", "O₂ is taken as no richer than at 1000 K and 1 bar, and all else is at 0 K. With the Fermi level less than 3.37 eV above the valence-band top its energy is below zero, so it would form until it had pushed the Fermi level back.", "By this method, the last electron at a charge of −1 is bound hardly more deeply, if at all, than one that traps itself in the perfect crystal, which gains 0.32 eV with its self-interaction avoided. So it may belong or pass to the host, and that charge may not be stable. Each charge's spin was chosen at a k-point that splits degenerate levels, and in PBEsol unless another came close there, so a higher one may be the true one. Only the nearest neighbours are listed, so longer bonds may be left out. HSE06 often makes so wide a gap too narrow, by a few tenths of an eV or, in the widest, by over 2 eV, so levels may lie further from one edge or both than is given, and one just inside the true gap may be missed. The edges' error also passes into the formation energies of charged states, and of those with a shallow or localised carrier."]}, "run_times": {"this_property": ["Our DFT code, r²SCAN single point (23 atoms, 36 k-points): 17 s on 4 vCPUs (AMD EPYC).", "Our DFT code, HSE06 single point with band energies (23 atoms, 36 k-points, bands at 2 k-points): 90 s on 16 vCPUs (AMD EPYC).", "Our DFT code, r²SCAN single point with band energies (23 atoms, 72 k-points, bands at 4 k-points): 17 s on 4 vCPUs (AMD EPYC).", "Our DFT code, r²SCAN DFPT Γ-point phonons, permittivity and Born charges with their ground state (23 atoms, 36 k-points, further k-points of its own for the field's response): 61 s on 16 vCPUs (AMD EPYC).", "pydefect, finite-size charge corrections, 12 runs: 2 s each on 4 vCPUs (Intel Xeon), summing to 24 s.", "Our DFT code, r²SCAN single point, 4 runs (69 atoms, 1 k-point): from 60 s to 95 s (spin-polarised, charged cell) on 4 vCPUs (Intel Xeon), summing to 4.9 min.", "Its runs, timed or not, include those on the perfect crystal, and any on an element, but not those behind its hull of competing phases."]}}